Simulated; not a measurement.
{"film": "amorphous In–Ga–Zn oxide (In:Ga:Zn = 4:2:3)", "defect": "two H in an oxygen vacancy", "method": "Plane-wave PAW DFT in VASP 6.6.1, with the potentials In_d, Ga_d_GW, Zn, O and H, at 450 eV, in a periodic amorphous cell of about 72 metal atoms, made self-consistent at the one k-point (¼, ¼, ¼). Each run begins with a rough one in PBEsol, which in a charged cell gives a BRMIX warning, as it starts from neutral atoms. Every run is a single point at a structure that r²SCAN relaxed in our DFT code, in a cell that a learned potential had quenched. A defect's structure is a minimum from a search about one site. It needn't be the lowest there, nor its charge the stable one. The cell has one defect for about 100 O, and a uniform background cancels any charge. Its O are matched to the perfect film's by the least movement, which also names any vacant site, and a distance from the defect is from the nearest of that site and its H. r²SCAN and LAK are meta-GGAs, and HSE06 is a screened hybrid. A shift is a core electron's binding energy, as XPS sees it, less its element's mean in the perfect cell. An initial-state shift has no hole, and is that of the depth of r²SCAN's 1s level, for the metals too. A shift with the hole comes from the cost in total energy of taking an electron from one atom's O 1s, In 3d, Ga 2p or Zn 2p shell and out of the cell, while the valence electrons relax, without spin, and the atoms and the other core electrons are held. That cost less the 1s level's depth is set against its mean over eight O, or two atoms of that metal, drawn at random from the perfect cell, and the difference is added to the initial-state shift. A defect's cell is aligned with the perfect one on the levels of the half of the atoms that lie furthest from the defect. The atoms described are any hydroxyl's O, the nearest metal to any H on metal and, where electrons are trapped, the nearby metal or pair of metals whose spheres gain most s electrons in r²SCAN. Beside an H, those must also match the metals that hold the electrons in our DFT code. If that leaves no O or no metal, the most changed one is added, which is that within 4 Å whose 1s level the defect moves most, up or down. In, Ga and Zn count as bonded to O within 2.65, 2.35 and 2.5 Å, and to H within 2.45, 2.2 and 2.25, and H to O within 1.3.", "film's_making": "The film is modelled by 6 cubic, periodic and stoichiometric cells of 168 atoms, with no surface and no hydrogen of their own. A learned potential cooled each from a melt, at 10 K/ps from 1,900 to 700 K, at no pressure. 2 more of this film's cells were dropped for beginning to crystallise. r²SCAN relaxed the cells to zero pressure, though a cube keeps a shear stress of about 1 GPa, and aged them: it put a vacancy (neutral, and +2) or a proton at each O, or a hydride beside each metal atom, relaxed, undid that and relaxed again, and kept any form that was over 0.04 eV lower with no O–O or metal–metal bond. A wider search can still find lower ones. A sputtered or ALD film isn't made so, and its structure may differ.", "known_errors": "An initial-state shift can have the wrong sign beside a defect: in our first 450 or so defects, r²SCAN's hole added 0.4 to 1.0 eV at a hydroxyl, and took 0.3 to 1.0 eV from a metal with trapped electrons, 0.2 ± 0.1 from a hydride's metal and 0.1 ± 0.2 from an O beside a vacancy. Beside a charged defect that was alone, with no free carriers, the shifts would be roughly 0.2 eV higher for each positive charge and lower for each negative one, which can be 100% of them, and that isn't added. The few drawn atoms leave the zero of the shifts with a hole unsure by about 0.04 eV, or 8% of a shift of 0.5 eV. In five defects' cells, a cutoff of 600 eV or four k-points moved r²SCAN's shifts by at most 0.01 eV, or 2% of their mean size. Between gases, such shifts were within about 5% of those of PySCF with all electrons, though each metal had only two or three gases. No larger cell was tried, and no second code has repeated a film.", "lab_check": "Against hydroxyls' measured O 1s shifts in eight crystalline hydroxides and oxyhydroxides, r²SCAN's were 14% (0.16 eV) off on average, mostly too small, which passes our bar of 25%. LAK's and HSE06's were 12% off. In amorphous InGaZnO₄, ZnGa₂O₄ and ZnAl₂O₄, seven separations of O 1s from a metal's line, less the same in that metal's own oxide, were 92% (0.23 eV) off in r²SCAN, which misses that bar, though the sources themselves scatter by 0.1 to 0.3 eV. The shifts of metal–metal bonds in GaSe and InSe had the right sign and were 33% too small, but are too few for a test. No shift at a vacancy or a hydride was checked.", "series": "XPS shifts: pairs of H in oxygen vacancies in amorphous In–Ga–Zn oxide (In:Ga:Zn = 4:2:3)", "cell": {"name": "cell 4, site 127", "atoms_with_no_defect": "In32 Ga16 Zn24 O96", "side_Å": 12.96, "film's_density_g/cm³": 6.04}, "charge": "+2", "hydrogen_is": "one H on metal and a hydroxyl", "metals_about_the_vacant_site_in_the_perfect_film": "In3Zn", "atoms_within_4_Å_of_the_defect_or_described_below,_by_their_numbers_in_this_cell,_xyz_in_Å": "the vacant site: -0.15 0.09 0.16; H 167: 0.00 0.00 0.00; H 168: -2.43 -1.15 3.70; O 87: -1.58 -1.53 3.98; In 4: 1.78 0.74 0.16; O 115: -3.86 0.21 3.59; In 15: 0.47 -1.84 -0.89; Zn 66: -2.14 0.77 0.14; O 140: -2.14 -0.79 1.33; Zn 56: -1.53 -3.47 4.27; In 20: -0.06 -0.93 2.71; O 154: 1.16 1.61 -1.86; O 158: -0.19 -2.46 1.16; In 7: -2.30 1.62 3.57; O 112: 2.43 -1.28 -0.40; In 31: -4.31 -0.58 1.68; O 74: -3.06 -3.48 5.28; O 73: 1.96 -0.43 2.09; In 26: -4.81 -2.37 4.82; O 104: -1.97 1.72 -1.48; O 161: -0.25 -1.08 -2.73; O 141: -0.23 1.16 3.02; Ga 32: -0.06 2.71 1.74; O 156: 1.68 2.45 1.23; O 126: -5.27 -2.27 2.73; O 117: -2.02 2.30 1.58; Zn 52: -0.43 2.88 -1.56; Ga 44: -2.11 -2.57 0.60; Zn 62: -2.56 -2.45 -6.03; O 76: -1.49 -2.96 -1.19; Zn 59: 0.56 0.56 -3.44; O 159: -0.95 -1.47 -6.03; O 128: -1.21 1.85 5.37; O 90: -4.43 -1.74 -6.13; O 124: 1.22 -1.21 4.67; O 81: -0.46 3.85 0.21; Ga 41: 3.04 -1.84 1.39; O 153: -2.60 -4.23 1.44; In 22: -1.12 0.56 -6.02; Ga 39: -1.85 -2.00 -2.83; O 99: 0.02 -4.26 3.69; O 121: 3.82 1.12 -0.37; O 83: -4.07 -2.29 0.25", "atoms": [{"line": "O 1s of atom 87", "is": "a hydroxyl's O", "neighbours_(and_how_many_O_each_metal_has)": "Zn at 1.96 Å (3 O), In at 2.08 Å (6 O); H at 0.970 Å", "from_the_defect_Å": 0.97, "in_the_perfect_film": "Zn at 1.90 Å (4 O), In at 2.04 Å (6 O), In at 2.17 Å (6 O)", "moved_from_there_Å": 0.78, "initial-state_shift_in_r²SCAN_eV": 0.5, "of_which_the_change_from_the_perfect_film_eV": 1.45, "shift_with_the_hole_eV": {"r²SCAN": 1.21, "LAK": 1.36, "HSE06": 1.22}}, {"line": "In 3d of atom 4", "is": "the nearest metal to an H on metal", "neighbours": "O at 2.02, 2.14, 2.19, 2.26 and 2.29 Å; H at 1.94 Å; nearest metal In at 3.07 Å", "from_the_defect_Å": 1.94, "in_the_perfect_film": "O at 2.03, 2.11, 2.13, 2.17, 2.30 and 2.33 Å; nearest metal Ga at 3.09 Å", "moved_from_there_Å": 0.07, "initial-state_shift_in_r²SCAN_eV": -0.05, "of_which_the_change_from_the_perfect_film_eV": 0.26, "shift_with_the_hole_eV": {"r²SCAN": -0.15, "LAK": -0.16, "HSE06": -0.16}}], "other_atoms_within_4_Å": {"columns": "the atom (and its neighbours), its distance from the defect in Å, its initial-state shift in r²SCAN, and the change in that from the perfect film, in eV", "rows": ["O 115 (In3, was In4) 1.98 0.37 0.25", "In 15 (5 O and 1 H, was 6 O) 2.09 0.30 0.27", "Zn 66 (4 O, was 5 O) 2.10 0.16 0.69", "O 140 (In2GaZn) 2.42 0.03 0.45", "Zn 56 (3 O, was 4 O) 2.56 0.90 1.03", "In 20 (6 O) 2.58 0.29 0.62", "O 154 (In2Zn2) 2.72 0.28 -0.08", "O 158 (In2GaZn) 2.73 0.32 0.43", "In 7 (5 O, was 6 O) 2.77 0.27 0.47", "O 112 (In3Ga) 2.78 0.19 0.07", "In 31 (6 O) 2.82 0.18 0.15", "O 74 (InZn3) 2.89 0.29 0.58", "O 73 (In2Ga2) 2.89 0.33 0.13", "In 26 (5 O, was 6 O) 2.90 0.59 0.22", "O 104 (InZn2, was InZn3) 2.95 -0.55 -0.01", "O 161 (InGaZn) 2.95 0.05 -0.06", "O 141 (In2Ga2) 3.05 0.07 0.23", "Ga 32 (5 O, was 4 O) 3.06 0.06 0.06", "O 156 (InGaZn) 3.17 -0.40 -0.05", "O 126 (In4) 3.21 0.80 0.45", "O 117 (InGaZn2, was InZn2) 3.22 0.36 0.95", "Zn 52 (4 O) 3.29 0.07 -0.22", "Ga 44 (5 O) 3.33 0.49 0.32", "Zn 62 (4 O) 3.48 -0.04 -0.06", "O 76 (In2Ga2) 3.52 0.90 0.08", "Zn 59 (4 O) 3.53 0.18 -0.11", "O 159 (In2Zn, was In2Zn2) 3.56 -0.27 -0.33", "O 128 (In2Ga) 3.64 0.26 0.12", "O 90 (In2Zn2) 3.76 0.27 0.16", "O 124 (In2Ga, was InGa) 3.77 -0.52 0.77", "O 81 (InGaZn2) 3.78 0.35 -0.54", "Ga 41 (5 O) 3.82 -0.09 0.10", "O 153 (InGa2) 3.83 0.71 0.35", "In 22 (5 O) 3.88 0.11 -0.22", "Ga 39 (4 O) 3.92 0.21 -0.05", "O 99 (GaZn2) 3.97 0.45 0.57", "O 121 (In4) 4.00 -0.12 0.04", "O 83 (In3Ga) 4.00 0.34 0.49"]}, "initial-state_shifts_in_r²SCAN_of_the_cell's_94_O_other_than_a_hydroxyl's": {"mean_change_from_the_perfect_film_of_the_23_within_4_Å_eV": 0.22, "greatest_eV": {"here": 0.9, "at_the_same_sites_in_the_perfect_film": 0.89}, "number_over_+0.8_eV": {"here": 1, "at_the_same_sites_in_the_perfect_film": 2}}, "rough_addition_to_the_shifts_beside_the_defect_if_it_were_alone,_with_no_background_or_free_carriers,_as_a_point_charge_in_the_film's_calculated_static_permittivity_eV": 0.4, "mean_seconds_for_one_hole_on_16_vCPUs,_with_the_last_two_starting_from_r²SCAN's_orbitals": {"the start in PBEsol": 245, "r²SCAN": 397, "LAK": 570, "HSE06": 2943}, "run_times": ["r²SCAN ground state, with core levels and field gradients, in VASP, 2 runs (168 to 169 atoms): 419 to 431 s each on 16 vCPUs (AMD EPYC).", "single points with a core hole in r²SCAN, then LAK, then HSE06, in VASP, 2 runs (169 atoms): 3,189 to 5,124 s each on 16 vCPUs (AMD EPYC, Intel Xeon).", "LAK ground state, with core levels and field gradients, in VASP (169 atoms): 889 s on 16 vCPUs (AMD EPYC).", "HSE06 ground state, with core levels and field gradients, in VASP (169 atoms): 2,185 s on 16 vCPUs (Intel Xeon)."]}